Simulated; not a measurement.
{"property": "the formation energy and dipole of a step, from a vicinal face", "crystal": "fcc Al", "terrace": "(111)", "step": "the B step (close-packed, with a triangular microfacet)", "vicinal_face": "(331)", "PBEsol_sizes_ang": {"terraces' width": 5.74, "step's period": 2.84, "step's height": 2.32}, "series": ["The B step (close-packed, with a triangular microfacet) on Al(111), by the terraces' width", "The B step (close-packed, with a triangular microfacet) between (111) terraces, on the (331) faces of fcc crystals, by the crystal"], "method": "Plane-wave PAW DFT in VASP 6.6.1, in r²SCAN+rVV10, PBEsol, RPBE and LDA, with the dataset Al (made for PBE), a cutoff of 400 eV and 0.6 eV of first-order Methfessel–Paxton smearing, from which the energies are extrapolated to none. In rVV10, b is 11.95. PBEsol relaxed the atoms, keeping their symmetry, until no force passed 0.009 eV/Å, with rough real-space projectors and 147 k-points in the whole zone. Each method's energy is a single point on that structure, stretched to the method's own bulk lattice, on 429 k-points in PBEsol and as dense a mesh in the others. Each slab's energy includes a small correction for the truncation of its Ewald sum. The runs have no spin. There is no spin–orbit, zero-point or thermal term. No reconstruction was tried, though some real faces and edges have one.", "definitions": "A vicinal face is a regular staircase of terraces and steps, each one layer high. The step's energy is the face's energy less that of its terraces, for each period or length of step, so it includes the steps' interaction at this spacing. The terraces' part is read from a straight line through the energies of relaxed flat slabs of 6 to 16 layers, whose single points have 1521 k-points, at as many Al atoms for the area projected on the terrace. That fit, and the mean that gives the terrace's work function, weight the thicker slabs more. The dipole is the fall in the work function from the flat terrace's, times the face's area for each period of step and the vacuum's permittivity, and is positive with its positive end outward. Each slab was cut from the bulk crystal with a centre of inversion, so that its two faces are alike, and no atom is held. Lengths are in Å, and atoms are listed from the outermost in. Neighbours are those within 3.41 Å as cut. An atom's move and the mean change in its distances to them are from the slab as cut.", "known_errors": "This method missed our check against 13 measured step energies, some of which are free energies at high temperature. r²SCAN+rVV10's median error was 17% (PBEsol 11%, LDA 14%, RPBE 41%), within our mark of 20%, but only 61% of clearly different pairs came in the right order, where we asked for 80%. Its eight values on Cu, Ag, Pt and Pb were all within 20%, and two on TiN(100) within 31%. On Nb(110) it was five times the measured value, whose surface probably held oxygen. Its dipoles were 28% under the measured one on Cu(111), and 76% under on Pt(111). In PBEsol tests, steps' energies on Cu(111), Cu(100), Ru(0001), Mo(110) and Ir(111) stayed within ±1.5% in slabs 16 to 24 Å thick. Al's were up to 17% higher at 18 Å than at 24 Å with a denser k-mesh and wider smearing, and their dipoles were up to 3.5 times as large, or of the other sign. From 24 to 36 Å, four of Al's then stayed within ±3%, though their dipoles still moved by 10 to 28%. One on Ir(110) varied by ±9% from 18 to 30 Å, one on Pb(100) by ±10% from 18 to 24 Å, and one on Pb(111) by ±13% from 18 to 36 Å. On wide terraces of Cu and Ag, a k-mesh 1.7 times as dense each way moved them by 1 to 3%. Relaxing in each method moved those on Cu, Ru, Mo and TiN(100) by at most 0.5%. None of 13 steps found a lower structure when shaken in a cell twice as long.", "step_energy_meV_per_period": {"r²SCAN+rVV10": 262, "PBEsol": 252, "RPBE": 210, "LDA": 246}, "step_energy_meV_per_ang": {"r²SCAN+rVV10": 92.9, "PBEsol": 88.7, "RPBE": 73.3, "LDA": 87.3}, "changes_in_PBEsol's_energy_per_period_in_numerical_checks": {"a slab about 18 Å thick in place of 24": "+0 meV (0%)", "a k-mesh about 1.25 times as coarse each way": "-1 meV (0%)", "the two flat slabs of the nearest thicknesses in place of the line through all": "-1 meV (1%)"}, "vicinal_face's_surface_energy_J_per_m2": {"r²SCAN+rVV10": 1.254, "PBEsol": 1.125, "RPBE": 0.879, "LDA": 1.13}, "vicinal_face's_work_function_eV": {"r²SCAN+rVV10": 4.1, "PBEsol": 4.07, "RPBE": 3.96, "LDA": 4.18}, "change_in_PBEsol's_dipole_on_the_thinner_slab": "-0.001 debye", "in_PBEsol": {"missing_neighbours_per_period_beyond_the_terraces'": 2.0, "estimate_from_the_terrace's_energy_and_square_roots_of_neighbour_counts_meV_per_period": 315, "fall_in_the_step's_energy_by_relaxation_meV_per_period": 24, "slab": {"face": "(331)", "atoms": {"Al": 24}, "thickness_in_the_terrace's_layers": 10.3, "cell_ang": [[2.84, 0.0, 0.0], [1.42, 6.189, 0.0], [0.0, 0.0, 33.2]], "upper_face's_atoms_that_lack_neighbours": ["Al at 2.13 1.41 27.11; 7 neighbours; moved by +0.00 -0.05 -0.08; bonds -1.3%", "Al at 2.13 5.36 26.27; 9 neighbours; moved by +0.00 -0.02 -0.01; bonds -0.8%", "Al at 0.71 3.13 25.42; 11 neighbours; moved by +0.00 +0.04 +0.07; bonds -0.1%"]}}, "terrace's_surface_energy_J_per_m2": {"r²SCAN+rVV10": 1.091, "PBEsol": 0.966, "RPBE": 0.746, "LDA": 0.974}, "terrace's_work_function_eV": {"r²SCAN+rVV10": 4.14, "PBEsol": 4.1, "RPBE": 3.98, "LDA": 4.21}, "bulk_lattices_ang": {"r²SCAN+rVV10": {"a": 3.983}, "PBEsol": {"a": 4.016}, "RPBE": {"a": 4.061}, "LDA": {"a": 3.99}}, "run_times": ["r²SCAN+rVV10 fit of a bulk lattice, in VASP (1 atoms): 88 s on 16 vCPUs (AMD EPYC).", "PBEsol fit of a bulk lattice, in VASP (1 atoms): 15 s on 16 vCPUs (AMD EPYC).", "RPBE fit of a bulk lattice, in VASP (1 atoms): 16 s on 16 vCPUs (Intel Xeon).", "LDA fit of a bulk lattice, in VASP (1 atoms): 16 s on 16 vCPUs (AMD EPYC).", "PBEsol relaxation of a slab, in VASP, 13 runs (6 to 24 atoms): 80 to 439 s each on 16 vCPUs (AMD EPYC, Intel Xeon).", "r²SCAN+rVV10 single point of a slab, in VASP, 14 runs (6 to 24 atoms): 150 to 1,285 s each on 16 vCPUs (AMD EPYC, Intel Xeon).", "PBEsol single point of a slab, in VASP, 14 runs (6 to 24 atoms): 47 to 672 s each on 16 vCPUs (AMD EPYC, Intel Xeon).", "RPBE single point of a slab, in VASP, 13 runs (6 to 24 atoms): 39 to 521 s each on 16 vCPUs (AMD EPYC, Intel Xeon).", "LDA single point of a slab, in VASP, 12 runs (6 to 24 atoms): 32 to 494 s each on 16 vCPUs (AMD EPYC, Intel Xeon)."]}